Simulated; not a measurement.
{"formula": "InSnPo", "space_group": "R-3m", "property": "relaxed structure and formation energy", "method": {"name": "r²SCAN+rVV10", "program": "our DFT code", "known_error": "On layered crystals in our tests, it missed measured formation enthalpies by 0.08 eV per atom and volumes by 1.9% on average."}, "notes": ["A learned potential took the relaxation's first steps, and DFT finished it. No distortion of lower symmetry was looked for, except any that an order of spins or orbitals brings, so the crystal may be unstable against one.", "The values with spin–orbit coupling rest on a further run, with no atom moved. All the others leave it out. In our tests on six compounds, our DFT code and VASP differed by 0.01 eV per atom on average in the coupling's effect on the formation energy.", "The hull is built from a list of measured and predicted phases of these elements, in the same method. Most of those were relaxed by a learned potential and then loosely by DFT, which in a few left the potential's cell as it was.", "Without spin–orbit coupling, which lowers free atoms of Tl, Pb, Bi and Po, the cohesive energy is too high.", "The density takes Po's mass number as 209.", "Our list of phases has no other structure of this formula, so none was compared.", "Nearly all the compounds of Po from which the hull is built are copies of like elements' compounds, so a missing competing phase is likelier than usual.", "Polonium has no stable isotope, so this crystal is radioactive.", "Its two gaps alone don't show whether spin–orbit coupling has inverted the bands."], "caution": "Some of these results are doubtful; see the notes after them.", "values": {"formation_energy_eV_per_atom": -0.19, "energy_above_hull_meV_per_atom": 4, "cohesive_energy_eV_per_atom": 3.04, "band_gap_eV": 0.0, "states_at_fermi_level_per_eV_per_atom": 0.007, "unenhanced_sommerfeld_coefficient_mJ_per_K2_per_mol_of_atoms": 0.016, "density_g_per_cm3": 6.58, "volume_Å3_per_atom": 37.25, "magnetic_order": "none", "formation_energy_with_spin_orbit_eV_per_atom": -0.148, "band_gap_with_spin_orbit_eV": 0.14, "dimensions_of_bonding": 2, "is_polar": false, "nearest_neighbours_Å": {"Sn–Sn": 2.79, "In–Sn": 2.8, "In–Po": 2.96}, "neighbours": {"In": "1 Sn at 2.80 Å and 3 Po at 2.96 Å", "Sn": "3 Sn at 2.79 Å and 1 In at 2.80 Å", "Po": "3 In at 2.96 Å"}, "lowest_mixture_of_other_formulas": [{"formula": "InPo", "space_group": "R3m", "share_of_atoms": 0.667, "formation_energy_eV_per_atom": -0.292, "structure_is_by_analogy": true}, {"formula": "Sn", "share_of_atoms": 0.333}], "energy_above_that_mixture_meV_per_atom": 4}, "structure": {"cell": {"a": 4.517, "c": 37.938}, "sites": [["In", "6c", 0, 0, 0.2466], ["Sn", "6c", 0, 0, 0.3203], ["Po", "6c", 0, 0, 0.1234]], "relaxed_in": "r²SCAN+rVV10", "before_relaxation": {"source": "a guess, made by putting other elements into a structure that a learned potential had relaxed, and scaling its cell", "space_group": "R-3m", "cell": {"a": 4.687, "c": 40.43}, "sites": [["In", "6c", 0, 0, 0.2471], ["Sn", "6c", 0, 0, 0.3198], ["Po", "6c", 0, 0, 0.1193]]}}, "notes_on_the_results": {"notes": ["The states at the Fermi level are averaged over about 0.1 eV. The mesh of k-points doesn't resolve so few, so they and the Sommerfeld coefficient are only rough.", "The strongest bonds, judged by their lengths, form layers, and the shortest contact between those is Po–Po at 4.20 Å.", "The formation energy is relative to fcc In, grey Sn and simple cubic Po.", "No moments survive from a start with parallel spins.", "Any gap is under 0.05 eV, as the valence and conduction bands touch or nearly do. They are at most 0.01 eV apart.", "Its bands, in r²SCAN+rVV10, touch or overlap only slightly, and that functional can close a real gap."]}, "run_times": {"relaxation_and_ground_state": ["The learned potential PET-MAD, first guess at the structure, which DFT may not use (6 atoms): 11 s on 4 vCPUs (AMD EPYC).", "Our DFT code, r²SCAN+rVV10 single point (6 atoms, 49 k-points, spin-polarised): 17 s on 4 vCPUs (AMD EPYC).", "Our DFT code, r²SCAN+rVV10 relaxation (6 atoms, 100 k-points, 12 steps): 3.1 min on 4 vCPUs (Intel Xeon).", "Our DFT code, r²SCAN+rVV10 relaxation (6 atoms, 169 k-points, 5 steps): 35 s on 16 vCPUs (Intel Xeon).", "Our DFT code, r²SCAN+rVV10 single point with band energies, 5 runs (6 atoms, 98 k-points): from 12 s (bands at 12 k-points) to 33 s (bands at 89 k-points) on 4 vCPUs (Intel Xeon), summing to 1.8 min.", "Our DFT code, r²SCAN+rVV10 single point with band energies (6 atoms, 98 k-points, bands at 441 k-points): 26 s on 16 vCPUs (Intel Xeon).", "Our DFT code, r²SCAN+rVV10 single point with density of states (6 atoms, 100 k-points, 800-point k-mesh for the density of states): 27 s on 4 vCPUs (Intel Xeon).", "Our DFT code, r²SCAN+rVV10+SOC single point with density of states (6 atoms, 100 k-points, 800-point k-mesh for the density of states): 1.8 min on 16 vCPUs (Intel Xeon).", "Our DFT code, r²SCAN+rVV10+SOC single point with band energies, 2 runs (6 atoms, 100 k-points): 13 s (bands at 11 k-points) and 5.3 min (with a search for the band edges over many further k-points) on 16 vCPUs.", "Together these used 2.6 vCPU-hours."]}}